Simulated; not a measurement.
{"formula": "SrMgSbF", "space_group": "P4/nmm", "property": "point defect", "of": {"defect": "Sb on F's site"}, "method": {"name": "HSE06 supercell at one k-point, with the atoms held where r²SCAN left them after a search in PBEsol, and corrected for its size", "program": "VASP 6.6.1, with our DFT code for the band gap and the permittivities, and pydefect 0.10.1 for the correction"}, "notes": ["Charges from +2 to −2 were calculated, in a supercell of 48 atoms whose images lie 10.0 Å apart. There, at one mean-value k-point, away from Γ, VASP relaxed 16 defect structures with PBEsol, and then, with r²SCAN, the best at each charge that the defect held. A relaxation stops, often at its first step in the second functional, once it is predicted to gain under 4 meV more in the first or 8 meV in the second, and that gain is counted. One that runs out of steps may have up to 50 meV left. The size correction (after Kumagai and Oba) uses a static permittivity of 14.8 to 15.7 by axis.", "Only the nearest neighbours are listed, so longer bonds may be left out.", "The remaining notes are on the crystal's structure and ground state.", "The gap in r²SCAN is typically 20 to 30% too narrow, by our tests.", "With spin–orbit coupling a gap in r²SCAN is usually too narrow, so it needn't be nearer the real one than the gap without."], "structure": {"origin_choice": 2, "cell": {"a": 4.467, "c": 9.442}, "sites": [["Sr", "2c", 0.25, 0.25, 0.3725], ["Mg", "2a", 0.75, 0.25, 0], ["Sb", "2c", 0.25, 0.25, 0.8121], ["F", "2b", 0.75, 0.25, 0.5]], "relaxed_in": "r²SCAN", "starting_structure": "a calculated one from the Alexandria database"}, "values": {"host_band_gap_eV": 1.69, "stable_charges": [2, 0, -1], "further_charges_may_be_stable": true, "transition_levels": [{"charges": "+2/0", "above_valence_band_eV": 0.66, "below_conduction_band_eV": 1.03}, {"charges": "0/-1", "above_valence_band_eV": 1.56, "below_conduction_band_eV": 0.12}]}, "ground_state": {"method": "r²SCAN", "program": "our DFT code", "energy_above_hull_meV_per_atom": 24, "magnetic_order": "none"}, "notes_on_the_results": {"notes": ["VASP then ran HSE06 on five of the defect's structures and on the perfect cell, with the atoms held. Those are the states that were stable in r²SCAN or might become so, and the hybrid hasn't tested any other charge. The valence-band top is the perfect cell's highest level, moved by r²SCAN's step from its k-point to the true top, and the gap of 1.7 eV is HSE06's by our DFT code. These values leave out spin–orbit coupling, which narrows the ground state's gap by 0.17 eV.", "As the Fermi level rises through the gap, the defect's charge goes from +2 to 0, then −1. (+2/0) lies 0.66 eV above the valence-band top and 1.03 eV below the conduction-band bottom. It takes more than one electron at once, but there the charge +1 lies 0.01 eV higher, so near that a negative U isn't shown. (0/−1) lies 1.56 eV above the valence-band top and 0.12 eV below the conduction-band bottom.", "Counting from the valence-band top, the study from r²SCAN's energies, in the same gap, has (+2/+1) at 0.63 eV; (+1/0) at 0.71 eV; (0/−1) at 1.48 eV.", "At a charge of −1, with one unpaired electron and 53% of the atoms' spin on one Sb, it has 4 Sr at 2.94 to 3.15 Å, 1 Sb at 3.07 Å and 2 F at 3.30 Å, where F had 4 Sr at 2.54 Å and 2 F at 3.16 Å, and lies 0.7 Å off the site, and one Sr atom has moved 0.8 Å away from the defect's site. At a charge of 0, it has 1 Sb at 2.81 Å, 4 Sr at 3.00 to 3.31 Å and 2 F at 3.24 Å, where F had 4 Sr at 2.54 Å and 2 F at 3.16 Å, and lies 0.9 Å off the site, and 3 Sr atoms have moved 0.6 to 0.8 Å away from the defect's site. At a charge of +2, it has 2 Sb at 2.81 Å, 2 Sr at 2.99 Å and 1 Mg at 3.18 Å, where F had 4 Sr at 2.54 Å (of which 2 Sr are now 3.53 Å away), and lies 1.6 Å off the site, and 2 Sr atoms have moved 0.7 Å away from the defect's site."], "on_the_method": {"known_error": "This sort of defect wasn't checked systematically, but donors' levels deeper than 0.1 eV were 0.3 eV from measured ones on average, and anion vacancies' 0.5 eV."}}, "run_times": {"this_property": ["Our DFT code, HSE06 single point with band energies (8 atoms, 75 k-points, bands at 3 k-points): 37 s on 16 vCPUs (AMD EPYC).", "Our DFT code, r²SCAN single point with band energies (8 atoms, 147 k-points, bands at 4 k-points): 7 s on 4 vCPUs (AMD EPYC).", "Our DFT code, r²SCAN DFPT Γ-point phonons, permittivity and Born charges with their ground state (8 atoms, 72 k-points, 200-point k-mesh for the density and further k-points of its own for the field's response): 53 s on 16 vCPUs (AMD EPYC).", "pydefect, finite-size charge corrections, 20 runs: 2 to 3 s each on 4 vCPUs (AMD EPYC), summing to 50 s.", "Its runs, timed or not, include those on the perfect crystal, and the semilocal search for the defect's structures."]}}